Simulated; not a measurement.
{"formula": "BiMoO4", "space_group": "Cmcm", "property": "a calculation that gave no result", "of": {"calculation": "the spins' linear response", "settings": {"transition": "Curie", "functional": "r2SCAN"}}, "method": {"name": "the spins' linear response, for the crystal as relaxed in r²SCAN+U (U = 2.7 eV on Mo)", "program": "dft"}, "notes": ["The remaining notes are on the crystal's structure and ground state.", "r²SCAN+U can choose the wrong magnetic order, or give one to a crystal that really has none.", "A U can give moments to a compound with one d electron that really has none, as it does the metal SrVO₃, and VO₂, whose ions really pair."], "caution": "The crystal's structure or ground state is in some doubt; see the notes after the results.", "structure": {"cell": {"a": 3.87, "b": 15.139, "c": 5.595}, "sites": [["Bi", "4c", 0, 0.3076, 0.25], ["Mo", "4c", 0, 0.0834, 0.25], ["O", "4a", 0, 0, 0], ["O", "4c", 0, 0.5907, 0.25], ["O", "8f", 0, 0.1877, 0.0149]], "relaxed_in": "r²SCAN+U (U = 2.7 eV on Mo)", "starting_structure": "a calculated one from the Alexandria database"}, "ground_state": {"method": "r²SCAN+U", "program": "dft", "energy_above_hull_meV_per_atom": 42, "magnetic_order": "ferromagnetic", "kind_of_order_is_decided_in_this_method": false}, "notes_on_the_results": {"notes": ["The calculation in r²SCAN gave no ordering temperature. The response leaves out the U with which the crystal was relaxed. In this calculation the moments die, so there is nothing to couple.", "The remaining notes are on the crystal's structure and ground state.", "The magnetic order is undecided, since the lowest states are too close to rank with confidence.", "The crystal comes out as a metal with its U, which suits insulators: a U favours moments, and an order of charges or orbitals that would open a gap can be missed."]}, "run_times": {"this_calculation": ["r²SCAN single point (12 atoms, 135 k-points, spin-polarised, light settings): 15 s on 4 vCPUs (AMD EPYC)."]}}